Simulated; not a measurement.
{"formula": "LaMgIn", "space_group": "P-62m", "property": "Bader charges", "method": {"name": "r²SCAN, with Bader's analysis of the density", "program": "our DFT code", "known_error": "In our tests on over 100 crystals, our DFT code's and VASP's mean charges of an element differed by 0.01 e in the median, and by about 0.3 e at most, in perchlorates, where our DFT code's match a calculation with all the electrons."}, "notes": ["Sites are numbered by element in the order of the structure's list, and are given only where an element's atoms differ by 0.05 e or more.", "A Bader charge is not an oxidation state: in a salt it's usually smaller, and in an alloy it also counts how the atoms share the space.", "Our own script averages the atoms' charges, and gives any maximum of the density on a bond between two like atoms of a non-metal or metalloid to those atoms.", "Electrons between the atoms, as in an electride, count as an atom's unless the density has a maximum there."], "caution": "The crystal's structure or ground state is in some doubt; see the notes after the results.", "structure": {"cell": {"a": 7.841, "c": 4.852}, "sites": [["La", "3f", 0.4289, 0, 0], ["Mg", "3g", 0.7598, 0, 0.5], ["In", "1a", 0, 0, 0], ["In", "2d", "1/3", "2/3", 0.5]], "relaxed_in": "r²SCAN", "starting_structure": "a calculated one from the Alexandria database"}, "values": {"mean_charges_e": {"La": 1.27, "Mg": 1.22, "In": -2.49}, "charges_of_unlike_sites_e": {"In1": -2.84, "In2": -2.32}, "mean_basin_volumes_Å3": {"La": 27.0, "Mg": 10.8, "In": 48.3}}, "ground_state": {"method": "r²SCAN", "program": "our DFT code", "energy_above_hull_meV_per_atom": 0, "magnetic_order": "none"}, "notes_on_the_results": {"notes": ["The remaining notes are on the crystal's structure and ground state.", "Learned potentials relaxed some other structures of this formula and put them higher, and DFT didn't calculate them, so one may still be lower."]}, "run_times": {"this_property": ["Our DFT code, r²SCAN single point with Bader charges (9 atoms, 490 k-points): 38 s on 4 vCPUs (AMD EPYC)."]}}